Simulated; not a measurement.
{"film": "amorphous In–Zn oxide (In:Zn = 1:1)", "defect": "one H in an oxygen vacancy", "method": "Plane-wave PAW DFT in VASP 6.6.1, with the potentials In_d, Ga_d_GW, Zn, O and H, at 450 eV, in a periodic amorphous cell of about 72 metal atoms, made self-consistent at the one k-point (¼, ¼, ¼). Each run begins with a rough one in PBEsol, which in a charged cell gives a BRMIX warning, as it starts from neutral atoms. Every run is a single point at a structure that r²SCAN relaxed in our DFT code, in a cell that a learned potential had quenched. A defect's structure is a minimum from a search about one site. It needn't be the lowest there, nor its charge the stable one. The cell has one defect for about 100 O, and a uniform background cancels any charge. Its O are matched to the perfect film's by the least movement, which also names any vacant site, and a distance from the defect is from the nearest of that site and its H. r²SCAN and LAK are meta-GGAs, and HSE06 is a screened hybrid. A shift is a core electron's binding energy, as XPS sees it, less its element's mean in the perfect cell. An initial-state shift has no hole, and is that of the depth of r²SCAN's 1s level, for the metals too. A shift with the hole comes from the cost in total energy of taking an electron from one atom's O 1s, In 3d, Ga 2p or Zn 2p shell and out of the cell, while the valence electrons relax, without spin, and the atoms and the other core electrons are held. That cost less the 1s level's depth is set against its mean over eight O, or two atoms of that metal, drawn at random from the perfect cell, and the difference is added to the initial-state shift. A defect's cell is aligned with the perfect one on the levels of the half of the atoms that lie furthest from the defect. The atoms described are any hydroxyl's O, the nearest metal to any H on metal and, where electrons are trapped, the nearby metal or pair of metals whose spheres gain most s electrons in r²SCAN. Beside an H, those must also match the metals that hold the electrons in our DFT code. If that leaves no O or no metal, the most changed one is added, which is that within 4 Å whose 1s level the defect moves most, up or down. In, Ga and Zn count as bonded to O within 2.65, 2.35 and 2.5 Å, and to H within 2.45, 2.2 and 2.25, and H to O within 1.3.", "film's_making": "The film is modelled by 7 cubic, periodic and stoichiometric cells of 162 atoms, with no surface and no hydrogen of their own. A learned potential cooled each from a melt, at 10 K/ps from 1,900 to 700 K, at no pressure. 5 more of this film's cells were dropped for beginning to crystallise. r²SCAN relaxed the cells to zero pressure, though a cube keeps a shear stress of about 1 GPa, and aged them: it put a vacancy (neutral, and +2) or a proton at each O, or a hydride beside each metal atom, relaxed, undid that and relaxed again, and kept any form that was over 0.04 eV lower with no O–O or metal–metal bond. A wider search can still find lower ones. A sputtered or ALD film isn't made so, and its structure may differ.", "known_errors": "An initial-state shift can have the wrong sign beside a defect: in our first 450 or so defects, r²SCAN's hole added 0.4 to 1.0 eV at a hydroxyl, and took 0.3 to 1.0 eV from a metal with trapped electrons, 0.2 ± 0.1 from a hydride's metal and 0.1 ± 0.2 from an O beside a vacancy. Beside a charged defect that was alone, with no free carriers, the shifts would be roughly 0.2 eV higher for each positive charge and lower for each negative one, which can be 100% of them, and that isn't added. The few drawn atoms leave the zero of the shifts with a hole unsure by about 0.04 eV, or 8% of a shift of 0.5 eV. In five defects' cells, a cutoff of 600 eV or four k-points moved r²SCAN's shifts by at most 0.01 eV, or 2% of their mean size. Between gases, such shifts were within about 5% of those of PySCF with all electrons, though each metal had only two or three gases. No larger cell was tried, and no second code has repeated a film.", "lab_check": "Against hydroxyls' measured O 1s shifts in eight crystalline hydroxides and oxyhydroxides, r²SCAN's were 14% (0.16 eV) off on average, mostly too small, which passes our bar of 25%. LAK's and HSE06's were 12% off. In amorphous InGaZnO₄, ZnGa₂O₄ and ZnAl₂O₄, seven separations of O 1s from a metal's line, less the same in that metal's own oxide, were 92% (0.23 eV) off in r²SCAN, which misses that bar, though the sources themselves scatter by 0.1 to 0.3 eV. The shifts of metal–metal bonds in GaSe and InSe had the right sign and were 33% too small, but are too few for a test. No shift at a vacancy or a hydride was checked.", "series": "XPS shifts: single H atoms in oxygen vacancies in amorphous In–Zn oxide (In:Zn = 1:1)", "cell": {"name": "cell 7, site 131, from a later search", "atoms_with_no_defect": "In36 Zn36 O90", "side_Å": 12.81, "film's_density_g/cm³": 6.32}, "charge": "−1", "hydrogen_is": "H on metal", "metals_about_the_vacant_site_in_the_perfect_film": "In3Zn", "atoms_within_4_Å_of_the_defect_or_described_below,_by_their_numbers_in_this_cell,_xyz_in_Å": "the vacant site: 1.10 -1.18 1.25; H 161: 0.00 0.00 0.00; Zn 40: 0.26 0.02 1.65; In 28: -0.34 -1.83 -0.40; In 5: 1.91 -1.38 3.04; O 145: -2.34 -0.87 -0.19; O 100: 1.63 -1.12 -1.59; O 109: 3.68 -0.92 1.59; Zn 48: -0.18 2.61 0.01; O 153: 0.63 1.97 1.72; In 24: 3.31 -0.60 -0.43; In 29: 0.64 0.49 -2.75; O 114: 1.12 -3.66 -0.26; O 121: -1.47 -0.33 2.54; O 72: 0.75 2.32 -1.67; In 25: 0.55 -4.05 1.78; O 126: 2.41 -3.50 2.59; O 125: -1.54 0.45 -2.58; O 113: -1.34 -3.37 0.94; O 134: 2.97 1.43 -0.13; Zn 57: 3.99 -2.84 1.50; In 30: -3.13 0.57 1.44; O 117: -0.55 -3.32 3.53; O 157: 0.74 -0.36 4.69; Zn 63: -2.53 -1.25 -2.19; O 75: -1.19 -2.71 -2.08; O 135: 4.00 -2.76 -0.48; O 151: -2.06 3.12 -0.75; In 3: 2.79 2.24 1.70; In 10: -2.27 -2.37 2.66; O 81: -2.18 2.51 1.97; O 78: 3.64 -1.40 4.25; O 86: 3.18 1.34 3.46", "about_this_form": ["A wider search in r²SCAN has since found a lower form at this site and charge.", "In r²SCAN this form's highest filled level lies over the conduction edge or within 0.3 eV of it, so in a larger cell the band may take its electrons.", "Its H is bonded as at charge +1, and metals nearby trap the two further electrons. Except in Ga-rich films with no In, such forms nearly always lie over their site's form at +1 in HSE06, even with the Fermi level at the conduction edge."], "atoms": [{"line": "O 1s of atom 145", "is": "the most changed O within 4 Å", "neighbours_(and_how_many_O_each_metal_has)": "Zn at 2.02 Å (5 O), Zn at 2.05 Å (5 O), In at 2.23 Å (5 O), In at 2.31 Å (6 O)", "from_the_defect_Å": 2.51, "in_the_perfect_film": "Zn at 2.00 Å (4 O), Zn at 2.04 Å (4 O), In at 2.24 Å (6 O), In at 2.45 Å (6 O)", "moved_from_there_Å": 1.05, "initial-state_shift_in_r²SCAN_eV": -0.83, "of_which_the_change_from_the_perfect_film_eV": -0.5, "shift_with_the_hole_eV": {"r²SCAN": -1.07, "LAK": -1.11, "HSE06": -1.11}}, {"line": "Zn 2p of atom 40", "is": "a metal with a share of the trapped electrons", "neighbours": "O at 1.98 and 1.98 Å; H at 1.67 Å; nearest metal In at 2.57 Å", "from_the_defect_Å": 1.53, "in_the_perfect_film": "O at 1.93, 1.93, 1.95 and 2.00 Å; nearest metal Zn at 2.86 Å", "moved_from_there_Å": 0.55, "s_electrons_gained_in_r²SCAN": 0.08, "initial-state_shift_in_r²SCAN_eV": 1.42, "of_which_the_change_from_the_perfect_film_eV": 1.22, "shift_with_the_hole_eV": {"r²SCAN": 0.39, "LAK": 0.29, "HSE06": 0.35}}, {"line": "In 3d of atom 5", "is": "a metal with a share of the trapped electrons", "neighbours": "O at 2.11, 2.22, 2.27 and 2.34 Å; nearest metal Zn at 2.57 Å", "from_the_defect_Å": 1.97, "in_the_perfect_film": "O at 2.09, 2.11, 2.15, 2.19, 2.29 and 2.48 Å; nearest metal Zn at 2.98 Å", "moved_from_there_Å": 0.2, "s_electrons_gained_in_r²SCAN": 0.18, "initial-state_shift_in_r²SCAN_eV": 0.06, "of_which_the_change_from_the_perfect_film_eV": -0.05, "shift_with_the_hole_eV": {"r²SCAN": -0.48, "LAK": -0.48, "HSE06": -0.54}}], "other_atoms_within_4_Å": {"columns": "the atom (and its neighbours), its distance from the defect in Å, its initial-state shift in r²SCAN, and the change in that from the perfect film, in eV", "rows": ["In 28 (5 O and 1 H, was 6 O) 1.90 0.56 0.58", "O 100 (In4) 2.54 0.17 -0.21", "O 109 (In3Zn) 2.62 -0.14 0.07", "Zn 48 (4 O) 2.62 0.06 -0.01", "O 153 (InZn3) 2.69 0.54 -0.21", "In 24 (5 O, was 6 O) 2.83 0.09 -0.04", "In 29 (6 O) 2.86 -0.24 0.01", "O 114 (In2Zn2) 2.90 0.08 -0.01", "O 121 (In3Zn) 2.95 0.31 0.06", "O 72 (In2Zn2) 2.96 -0.19 -0.06", "In 25 (5 O) 2.96 -0.18 -0.05", "O 126 (In2Zn2) 2.98 0.12 -0.07", "O 125 (In2Zn2) 3.04 -0.20 -0.09", "O 113 (In4) 3.29 0.30 0.04", "O 134 (In3) 3.30 -0.23 -0.12", "Zn 57 (4 O) 3.33 0.16 -0.05", "In 30 (6 O) 3.49 0.07 -0.14", "O 117 (In3) 3.54 -0.21 0.03", "O 157 (In3Zn) 3.56 0.07 -0.26", "Zn 63 (5 O, was 4 O) 3.57 -0.06 -0.02", "O 75 (In2Zn2) 3.62 -0.35 0.04", "O 135 (In2Zn2) 3.72 0.21 -0.13", "O 151 (In2Zn2) 3.82 0.22 -0.07", "In 3 (4 O) 3.84 -0.18 -0.18", "In 10 (6 O) 3.84 0.10 -0.04", "O 81 (InZn3) 3.87 0.05 -0.06", "O 78 (In2Zn2) 3.93 -0.32 -0.03", "O 86 (In2Zn, was In3Zn) 3.95 -0.26 -0.46"]}, "initial-state_shifts_in_r²SCAN_of_the_cell's_89_O": {"mean_change_from_the_perfect_film_of_the_19_within_4_Å_eV": -0.11, "greatest_eV": {"here": 0.54, "at_the_same_sites_in_the_perfect_film": 0.75}, "number_over_+0.8_eV": {"here": 0, "at_the_same_sites_in_the_perfect_film": 0}}, "rough_addition_to_the_shifts_beside_the_defect_if_it_were_alone,_with_no_background_or_free_carriers,_as_a_point_charge_in_the_film's_calculated_static_permittivity_eV": -0.18, "mean_seconds_for_one_hole_on_16_vCPUs,_with_the_last_two_starting_from_r²SCAN's_orbitals": {"the start in PBEsol": 216, "r²SCAN": 428, "LAK": 446, "HSE06": 2078}, "run_times": ["r²SCAN ground state, with core levels and field gradients, in VASP, 2 runs (162 atoms): 641 to 746 s each on 16 vCPUs (AMD EPYC).", "single points with a core hole in r²SCAN, then LAK, then HSE06, in VASP, 3 runs (162 atoms): 2,869 to 3,490 s each on 16 vCPUs (AMD EPYC, Intel Xeon).", "LAK ground state, with core levels and field gradients, in VASP (162 atoms): 743 s on 16 vCPUs (AMD EPYC).", "HSE06 ground state, with core levels and field gradients, in VASP (162 atoms): 2,602 s on 16 vCPUs (AMD EPYC)."]}